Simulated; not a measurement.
{"formula": "Ag2CuCl6", "space_group": "P2_1/c", "property": "plasma frequency and Fermi velocity", "method": {"name": "r²SCAN+U+rVV10 (U = 3 eV on Cu)", "program": "The DFT code and BoltzTraP2 26.3.1", "known_error": "In our tests on 28 metals, its plasma frequencies missed the measured ones by 13% in the median and were mostly too high, most of all in the magnets Fe and FeSn, at 1.7 and 2.6 times the measured."}, "notes": ["These figures depend on the U, and this method can leave a real Mott insulator metallic.", "These are the figures of the magnetic order that is given, and can change much with that order.", "The remaining notes are on the crystal's structure and ground state.", "r²SCAN+U+rVV10 can choose the wrong magnetic order, or give one to a crystal that really has none."], "caution": "Some of these results are doubtful; see the notes after them.", "values": {"plasma_frequency_eV": null, "rms_fermi_velocity_1e5_m_per_s": null, "resistivity_times_mean_free_path_1e-16_ohm_m2": null, "spin_polarisation_of_current_percent": null}, "structure": {"cell": {"a": 6.096, "b": 6.489, "c": 11.321, "beta": 115.47}, "sites": [["Ag", "4e", 0.3261, 0.1399, 0.8292], ["Cu", "2a", 0, 0, 0], ["Cl", "4e", 0.0952, 0.1956, 0.4329], ["Cl", "4e", 0.2227, 0.6754, 0.4153], ["Cl", "4e", 0.4206, 0.0378, 0.2563]], "relaxed_in": "r²SCAN+U+rVV10 (U = 3 eV on Cu)", "starting_structure": "a calculated one from the Alexandria database"}, "ground_state": {"method": "r²SCAN+U+rVV10", "program": "dft", "energy_above_hull_meV_per_atom": 1, "magnetic_order": "ferromagnetic", "kind_of_order_is_decided_in_this_method": false}, "notes_on_the_results": {"notes": ["The sums over the Fermi surface are at 300 K, without spin–orbit coupling. The plasma frequency is Drude's, unscreened. All electrons are taken to have one mean free path λ, which isn't calculated. Correlations that make electrons heavier are left out. The figures below failed a check, so they are only a guide, and aren't given as values.", "The plasma frequency is 0.82 eV at 12° from [10−1], 0.76 along b and 0.09 at 24° from [101], with a root mean square of 0.65. The root-mean-square velocity is 3.11 × 10⁵ m/s.", "The resistivity times λ is 240 × 10⁻¹⁶ Ω m² at 12° from [10−1], 264 along b and 14000 at 24° from [101], with a harmonic mean of 374. A product of over 999 isn't given as a value, since it is only rough, and the k-mesh's noise can make it far too low.", "The mean plasma frequency is 0.46 eV for the majority spin and 0.46 eV for the minority spin, which add in squares. In these sums the two spins have 0.02 and 0.02 states per eV and atom, with root-mean-square velocities of 3.13 and 3.10 × 10⁵ m/s. With one relaxation time, the current's spin polarisation is 1%, in favour of the minority spin.", "These figures aren't settled: between the two densest k-meshes that were used, the lowest, the middle and the highest plasma frequency differ by 0.02, 0.05 and 0.06 eV, and their root mean square by 7%.", "A plasma frequency under 0.2 eV may be mostly the k-mesh's noise.", "A check of the slopes at some points suggests that the interpolation makes the plasma frequency about 4% too low.", "The remaining notes are on the crystal's structure and ground state.", "The magnetic order is undecided, since the lowest states are too close to rank with confidence.", "The crystal comes out as a metal with its U, which suits insulators: a U favours moments, and an order of charges or orbitals that would open a gap can be missed."]}, "run_times": {"this_property": ["r²SCAN+U+rVV10 single point with band energies, 45 runs (18 atoms, 240 k-points, spin-polarised): from 44 s (bands at 332 k-points) to 3.6 min (bands at 355 k-points) on 16 vCPUs, summing to 90 min.", "BoltzTraP2, band interpolation and Boltzmann transport, 5 runs (18 atoms, 8 bands): from 3 s (153 irreducible k-points) to 71 s (2,992 irreducible k-points) on 4 vCPUs (AMD EPYC), summing to 91 s.", "BoltzTraP2, band interpolation and Boltzmann transport (18 atoms, 8 bands, 8,526 irreducible k-points): 3.3 min on 32 vCPUs (Intel Xeon).", "Together these used 26 vCPU-hours."]}}